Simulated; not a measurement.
{"formula": "Mn4Ga11", "space_group": "P-1", "property": "relaxed structure and formation energy", "method": {"name": "r²SCAN", "program": "dft", "known_error": "On magnetic metals in our tests, it missed measured formation enthalpies by 0.08 eV per atom and volumes by 2% on average. Its competing phases and elements may have used any of our builds. Put on one zero, their energies agreed within 0.13 meV per atom in nine of ten, but about one magnetic run in fifty ended in another state."}, "notes": ["The hull is built from a list of measured and predicted phases of these elements, in the same method. Most of those were relaxed by a learned potential and then loosely by DFT, which in a few left the potential's cell as it was.", "In our tests the cohesive energies of 22 transition metals missed by 0.4 eV per atom on average, and a compound carries its elements' errors in proportion.", "The states at the Fermi level are averaged over about 0.1 eV.", "A label such as Mn1 counts that element's sites, in the structure's order.", "The formation energy is relative to antiferromagnetic δ-Mn (lower in r²SCAN than its usual form) and α-Ga.", "Our list of phases has no other structure of this formula, so none was compared.", "r²SCAN can give a metal moments that are too large, or that the real one lacks, and can choose the wrong order."], "values": {"formation_energy_eV_per_atom": -0.088, "energy_above_hull_meV_per_atom": 73, "cohesive_energy_eV_per_atom": 3.03, "band_gap_eV": 0.0, "states_at_fermi_level_per_eV_per_atom": 0.34, "unenhanced_sommerfeld_coefficient_mJ_per_K2_per_mol_of_atoms": 0.81, "density_g_per_cm3": 7.1, "volume_Å3_per_atom": 15.37, "magnetic_order": "antiferromagnetic", "kind_of_order_is_decided_in_this_method": true, "net_moment_μB_per_formula_unit": 0.0, "dimensions_of_bonding": 3, "is_polar": false, "nearest_neighbours_Å": {"Mn–Ga": 2.49, "Ga–Ga": 2.55}, "neighbours": {"Mn1": "10 Ga at 2.49 to 2.82 Å and 1 Mn at 2.88 Å", "Mn2": "9 Ga at 2.53 to 2.77 Å and 2 Mn at 2.80 and 2.88 Å", "Ga1 and Ga3": "2 Mn at 2.49 to 2.56 Å and 10 Ga at 2.68 to 3.25 Å", "Ga2": "7 Ga (4 at 2.55 to 2.72 and 3 at 3.16 to 3.19 Å) and 4 Mn at 2.61 to 2.69 Å", "Ga4": "4 Mn at 2.56 to 2.77 Å and 9 Ga at 2.63 to 3.25 Å", "Ga5": "4 Mn at 2.58 to 2.71 Å and 9 Ga at 2.70 to 3.29 Å", "Ga6": "4 Mn at 2.62 to 2.82 Å and 9 Ga at 2.69 to 3.19 Å"}, "lowest_mixture_of_other_formulas": [{"formula": "MnGa4", "space_group": "Im-3m", "share_of_atoms": 0.778, "formation_energy_eV_per_atom": -0.14, "structure_is_from": "the Materials Project"}, {"formula": "MnGa", "space_group": "P4/mmm", "share_of_atoms": 0.222, "formation_energy_eV_per_atom": -0.236, "structure_is_from": "the Materials Project"}], "energy_above_that_mixture_meV_per_atom": 73}, "structure": {"cell": {"a": 5.126, "b": 5.203, "c": 9.116, "alpha": 87.07, "beta": 75.86, "gamma": 78}, "sites": [["Mn", "2i", 0.2668, 0.6652, 0.1414], ["Mn", "2i", 0.4624, 0.3646, 0.3805], ["Ga", "1a", 0, 0, 0], ["Ga", "2i", 0.0569, 0.517, 0.6273], ["Ga", "2i", 0.1153, -0.0036, 0.6966], ["Ga", "2i", 0.2144, 0.4704, 0.8824], ["Ga", "2i", 0.3696, 0.8709, 0.3829], ["Ga", "2i", 0.4293, 0.1539, 0.1236]], "relaxed_in": "r²SCAN", "before_relaxation": {"source": "a guess, made by putting other elements into another crystal's structure, and relaxing or resizing it with learned potentials", "space_group": "P-1", "cell": {"a": 5.19, "b": 5.193, "c": 9.031, "alpha": 84.99, "beta": 74.06, "gamma": 78.27}, "sites": [["Mn", "2i", 0.266, 0.663, 0.139], ["Mn", "2i", 0.4583, 0.3447, 0.3851], ["Ga", "1a", 0, 0, 0], ["Ga", "2i", 0.0545, 0.5455, 0.6262], ["Ga", "2i", 0.1274, 0.0255, 0.6797], ["Ga", "2i", 0.2195, 0.4716, 0.881], ["Ga", "2i", 0.3747, 0.8519, 0.3693], ["Ga", "2i", 0.4118, 0.1591, 0.1193]]}}, "notes_on_the_results": {"notes": ["DFT reaches this structure both by itself and after a learned potential has taken the relaxation's first steps. No distortion of lower symmetry was looked for, except any that an order of spins or orbitals brings, so the crystal may be unstable against one."]}, "run_times": {"relaxation_and_ground_state": ["The learned potential PET-OMat, first guess at the structure, which DFT may not use (15 atoms): 9 s on 4 vCPUs (Intel Xeon).", "r²SCAN single point, 42 runs (spin-polarised): from 7 s (15 atoms, 48 k-points) to 72 s (15 atoms, 462 k-points) on 16 vCPUs (AMD EPYC), summing to 21 min.", "r²SCAN relaxation, 5 runs (spin-polarised): from 20 s (15 atoms, 80 k-points, 5 steps) to 2.6 min (15 atoms, 462 k-points, 6 steps) on 16 vCPUs (AMD EPYC), summing to 7.8 min.", "r²SCAN single point with band energies (30 atoms, 210 k-points, bands at 244 k-points, spin-polarised): 2.9 min on 16 vCPUs (AMD EPYC).", "Together these used 8.5 vCPU-hours."]}}